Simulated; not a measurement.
{"formula": "C8H14Cl4CuN4S2", "space_group": "P-1", "property": "band gap", "method": {"name": "HSE06, without phonons or spin–orbit coupling", "program": "dft", "known_error": "In our tests on 44 magnetic insulators of 3d metals, HSE06 missed the measured gap, mostly an edge of absorption, by 0.7 eV on average, and was usually too wide."}, "notes": ["The least direct gap is taken within one spin.", "Coordinates of k are in the reciprocal axes of the conventional cell.", "The remaining notes are on the crystal's structure and ground state.", "r²SCAN binds monovalent Cu in halides too weakly against divalent Cu and the metal, by 0.3 to 0.5 eV for each Cu atom in our tests against measurement. So it makes the real CuCl, CuBr and CuI unstable, and halides with less Cu too stable.", "r²SCAN+rVV10 can choose the wrong magnetic order, or give one to a crystal that really has none."], "caution": "The crystal's structure or ground state is in some doubt; see the notes after the results.", "structure": {"cell": {"a": 7.681, "b": 8.405, "c": 13.456, "alpha": 105.26, "beta": 100.24, "gamma": 102.46}, "sites": [["Cu", "2i", 0.0396, 0.0675, 0.2405], ["C", "2i", 0.1607, 0.722, 0.5383], ["C", "2i", 0.2337, 0.4015, 0.0148], ["C", "2i", 0.2912, 0.6799, 0.9815], ["C", "2i", 0.3054, 0.5531, 0.9005], ["C", "2i", 0.3468, 0.562, 0.7982], ["C", "2i", 0.3382, 0.7398, 0.5078], ["C", "2i", 0.4771, 0.1911, 0.6007], ["C", "2i", 0.492, 0.7068, 0.5524], ["N", "2i", 0.196, 0.2664, 0.0479], ["N", "2i", 0.2741, 0.3973, 0.9216], ["N", "2i", 0.3587, 0.7976, 0.4216], ["N", "2i", 0.4313, 0.1389, 0.6792], ["H", "2i", 0.1217, 0.8422, 0.5523], ["H", "2i", 0.051, 0.6245, 0.4743], ["H", "2i", 0.1776, 0.2815, 0.1226], ["H", "2i", 0.1696, 0.6854, 0.6104], ["H", "2i", 0.2122, 0.1537, 0.0053], ["H", "2i", 0.2251, 0.4917, 0.7326], ["H", "2i", 0.2741, 0.2841, 0.8699], ["H", "2i", 0.2521, 0.8249, 0.3773], ["H", "2i", 0.3073, 0.8127, 0.987], ["H", "2i", 0.3002, 0.124, 0.6871], ["H", "2i", 0.4585, 0.5046, 0.7834], ["H", "2i", 0.3868, 0.6953, 0.8], ["H", "2i", 0.4807, 0.3352, 0.3788], ["H", "2i", 0.4843, 0.9124, 0.2788], ["S", "2i", 0.2361, 0.6064, 0.0845], ["S", "2i", 0.3353, 0.2538, 0.513], ["Cl", "2i", 0.0135, 0.1393, 0.6803], ["Cl", "2i", 0.1272, 0.3548, 0.2843], ["Cl", "2i", 0.2562, 0.9875, 0.8462], ["Cl", "2i", 0.2899, 0.0179, 0.1906]], "relaxed_in": "r²SCAN+rVV10", "starting_structure": "a measured one from the Crystallography Open Database"}, "values": {"band_gap_eV": 1.95, "gap_type": "between opposite spins", "valence_top_at": "zone-boundary point k = (0.5, −0.5, 0)", "conduction_bottom_at": "Γ", "least_direct_gap_eV": 2.01, "least_direct_gap_at": "Γ", "sizes_of_the_largest_moments_within_atomic_spheres_μB": {"Cu": 0.67}}, "ground_state": {"method": "r²SCAN+rVV10", "program": "dft", "energy_above_hull_meV_per_atom": 198, "band_gap_eV": 0.64, "magnetic_order": "ferromagnetic", "kind_of_order_is_decided_in_this_method": false}, "notes_on_the_results": {"notes": ["The valence top is in the majority spin, and the conduction bottom in the other.", "The remaining notes are on the crystal's structure and ground state.", "The magnetic order is undecided, since the lowest states are too close to rank with confidence.", "The gap depends on the order: in r²SCAN+rVV10 and on the same k-points, another state, with opposed spins and no net moment, has a gap that is 0.08 eV wider."]}, "run_times": {"this_property": ["HSE06 single point with band energies (66 atoms, 12 k-points, bands at 6 k-points, spin-polarised): 2.0 min on 32 vCPUs (Intel Xeon)."]}}